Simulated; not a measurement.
{"title": "Selective deposition: the packing of a layer of butanal on bare C54-TiSi₂(001)", "series": [{"series": "Selective deposition: a layer of butanal on each surface", "what_changes": "the surface"}, {"series": "Selective deposition: a layer of each inhibitor on bare C54-TiSi₂(001)", "what_changes": "the inhibitor"}], "layer": "a layer of C₄H₇O and H from butanal, held by O–Ti, C–Si and C–Ti bonds", "equation": "butanal → C₄H₇O* + H*", "notation": "A star marks what is bound to the surface. The bonds to the face that are named or listed are only those of each molecule's largest fragment.", "method": {"slab": "The slab was cut from the bulk crystal, with 4 atomic layers. The lowest 2 are held at the bulk's places. For this record DFT relaxed all but the 48 held atoms of the slab's 96 (Ti₃₂Si₆₄), in a periodic cell of 12.55 by 12.62 Å at 98° (1.57 nm²) that is 27.5 Å high.", "dft": "Plane-wave PAW DFT, with a cutoff of 540 eV (around which the plane waves fade out), a 2×2 mesh of k-points shifted from Γ by 0.5 and 0.5 of a step, Gaussian smearing of 0.2 eV and a dipole correction. Each gas is one molecule in a box, at the same cutoff. Structures were converged on r²SCAN+rVV10's own forces, nearly always to 0.04 eV/Å, and to 0.1 unless a doubt says otherwise, by our optimiser, in which a learned potential only chooses the next point. Each energy is then a single point with a search for lower electronic states, magnetic ones included. The values in optB88-vdW, rev-vdW-DF2 and RPBE are such single points on r²SCAN+rVV10's structures, and not those methods' own minima or saddles. RPBE has no dispersion term, so can put a state that dispersion binds, as it does a large adsorbed molecule, far too high.", "form": "Its form is the product of a first reaction on the clean face: scission of one of its C–H bonds. Our rule on r²SCAN+rVV10's rates picked it as the likeliest to last, of the forms that were calculated.", "search": "Molecules were added one at a time, from 549 starts in all, which the potential PET-MAD (PET-MAD-S 1.6, learned from r²SCAN without spin), with D3(BJ) added, relaxed and ranked. In that search each took the lowest site that was left, and the earlier ones kept theirs, though DFT may have preferred other sites at each coverage. The best were also annealed from 450 K with a second learned potential. At each listed coverage DFT took a few steps from the best few of each search, and relaxed the lowest. A lower packing may exist."}, "known_errors": ["This method's transition states missed our check against measurements: r²SCAN+rVV10 put 18 of 19, mostly of small molecules on silicon and metals, lower against the gas than experiments do, and was off by 0.38 eV on average (76% of their mean size, or 3.7 decades in a rate at 250 °C), and rev-vdW-DF2 by 0.30 eV (59%). A second check judged r²SCAN+rVV10's mean errors by pass marks that we fixed beforehand. Its measurements are mostly of small molecules, and its desorptions mostly of weakly bound ones, near 200 K. The 55 free-energy barriers to desorption from metals were 22% off, mostly too high, which passes, but is no better than guessing one value for all (rev-vdW-DF2 was 30% off, mostly too low, and misses). Without Au and Ag r²SCAN+rVV10's error is 32%, which would miss. The 31 on bare oxides and graphite were 18% off, which passes (rev-vdW-DF2 was 29% off, and misses). The 20 prefactors of desorption were 1.5 decades off, mostly too high, which only just passes, but is no better than guessing one value for all. The 16 free-energy barriers to a first reaction on metals were 26% off, mostly too low, which misses (rev-vdW-DF2 was 26% off, mostly too low, and misses). The 14 free-energy barriers to a layer's decomposition on metals were 51% off, mostly too high, which misses, and is no better than guessing one value for all (rev-vdW-DF2 was 50% off, and misses). The worst was four times too high, in a perfect layer that left its fragments no free site, and 3 more layers gave no value. The 10 chances that a precursor reacts at a collision were 4.2 decades off, too high in 8, which misses, and is no better than guessing one value for all (rev-vdW-DF2 was 4.0 decades off, too high in 8, and misses). About half of those references are our estimates from the dose that saturates a face, whereas the calculation is for its best site. The 12 chances that H₂ or CH₄ reacts at a collision with a metal were 1.6 decades off, too high in 12, which passes (rev-vdW-DF2 was 1.0 decades off, too high in 10, and passes). The 43 full layers' densities were 27% off, which misses. On metals the outcome was right for 42 of 43 molecules that react on heating, and 18 of 27 that leave whole, which misses. Another 5 of its slowest cases hadn't ended. No rate was checked for a precursor of Mo, Ru or Hf, on a native oxide, or for any precursor on a layer.", "Of 30 random early layers that were searched again, twice as hard and from another seed, 28 (nine on conductors) were compared in r²SCAN+rVV10, as the other two had since been given another form. The full layer's count changed in 10 (36%), by one molecule in seven and by two in three, so its density is rough. At the same coverage the mean energy of adding moved by 0.05 eV on average (4% of its mean size), either way. The first molecule's moved by over 0.1 eV in five, and by 0.69 eV (32%) at most.", "This four-layer slab takes a slight (2×1) distortion, which is calculated and not a measured one.", "Every molecule takes one form, that of the first on the clean face, and counts only if it lies about as close to the face as that. Later reactions, such as further bonds to the face or cross-links, are left out, as are the barriers to adding each molecule. The cell holds a whole number of molecules, so the density comes in steps of 0.64 per nm². A real layer has disorder and gaps that so small a cell can't show.", "Energies are electronic ones, extrapolated to no smearing, with no zero-point, thermal or entropy terms and no spin–orbit coupling. They hold for this slab and coverage, and the slab's size wasn't varied for this case.", "These are calculated steps on ideal slabs, and no forecast of whether or where a film grows, even where the methods agree. A rule that we built on such steps called 22 of 50 published cases of selective deposition rightly (44%), where always saying “no selectivity” gets 25.", "The TiSi₂(001) slab isn't in its lowest form. The values here count from the slab as it was prepared, unless they say otherwise. We didn't test whether a state has taken a lower form."], "coverages": {"about": "An energy of adding is the equation's, for each molecule that was added since the row before, and is negative where that is favourable. Heights are those of each molecule's top atom above the clean face's four highest heavy atoms. The hidden share and the widest opening (a circle's diameter) are of the molecules' van der Waals spheres, seen from straight above. The spacing is the mean distance to the nearest molecule's foot. Charges are Bader's, for each molecule's largest fragment. All but the energies are r²SCAN+rVV10's.", "in_order": [{"molecules": 0, "per_nm2": 0.0, "dipole_e_Å": 0.05, "work_function_eV": 3.83}, {"molecules": 1, "per_nm2": 0.6, "energy_of_adding_eV": {"r²SCAN+rVV10": -2.01, "rev-vdW-DF2": -1.87, "optB88-vdW": -1.85, "RPBE": -0.49}, "bonds_to_the_face": {"C–Ti": {"for_each_molecule": 1.0, "mean_Å": 2.58}, "C–Si": {"for_each_molecule": 2.0, "mean_Å": 2.01}, "O–Ti": {"for_each_molecule": 1.0, "mean_Å": 1.87}}, "heights_Å": [4.5], "spacing_Å": 12.5, "hidden_share": 0.19, "widest_opening_Å": 10.0, "charge_e": -1.78, "dipole_e_Å": 0.21, "cell's_moment_muB": 1.9, "work_function_eV": 3.63}, {"molecules": 2, "per_nm2": 1.3, "bonds_to_the_face": {"C–Ti": {"for_each_molecule": 2.0, "mean_Å": 2.57}, "C–Si": {"for_each_molecule": 2.0, "mean_Å": 1.99}, "O–Ti": {"for_each_molecule": 1.0, "mean_Å": 1.86}}, "heights_Å": [4.4, 4.5], "spacing_Å": 4.9, "hidden_share": 0.39, "widest_opening_Å": 5.6, "charge_e": -1.82, "dipole_e_Å": 0.25, "work_function_eV": 3.58}, {"molecules": 3, "per_nm2": 1.9, "bonds_to_the_face": {"C–Ti": {"for_each_molecule": 2.0, "mean_Å": 2.57}, "C–Si": {"for_each_molecule": 2.0, "mean_Å": 1.99}, "O–Ti": {"for_each_molecule": 1.0, "mean_Å": 1.87}}, "heights_Å": [4.4, 4.4, 4.5], "spacing_Å": 5.3, "hidden_share": 0.58, "widest_opening_Å": 4.6, "charge_e": -1.82, "dipole_e_Å": 0.33, "work_function_eV": 3.47}, {"molecules": 4, "per_nm2": 2.6, "bonds_to_the_face": {"C–Ti": {"for_each_molecule": 1.2, "mean_Å": 2.47}, "C–Si": {"for_each_molecule": 2.0, "mean_Å": 2.03}, "O–Ti": {"for_each_molecule": 1.0, "mean_Å": 1.93}, "O–Si": {"for_each_molecule": 0.2, "mean_Å": 1.73}}, "heights_Å": [4.2, 4.4, 4.5, 5.6], "spacing_Å": 4.7, "hidden_share": 0.73, "widest_opening_Å": 2.7, "charge_e": -1.86, "dipole_e_Å": 0.27, "work_function_eV": 3.55}, {"molecules": 5, "per_nm2": 3.2, "bonds_to_the_face": {"C–Ti": {"for_each_molecule": 1.4, "mean_Å": 2.46}, "C–Si": {"for_each_molecule": 2.0, "mean_Å": 2.02}, "O–Ti": {"for_each_molecule": 1.0, "mean_Å": 1.99}, "O–Si": {"for_each_molecule": 0.4, "mean_Å": 1.74}}, "heights_Å": [4.4, 5.0, 5.2, 5.3, 5.6], "spacing_Å": 4.5, "hidden_share": 0.81, "widest_opening_Å": 2.1, "charge_e": -1.89, "dipole_e_Å": 0.25, "work_function_eV": 3.57}, {"molecules": 6, "per_nm2": 3.8, "is": "the full layer", "bonds_to_the_face": {"C–Ti": {"for_each_molecule": 1.2, "mean_Å": 2.44}, "C–Si": {"for_each_molecule": 2.0, "mean_Å": 2.03}, "O–Ti": {"for_each_molecule": 1.0, "mean_Å": 1.96}, "O–Si": {"for_each_molecule": 0.3, "mean_Å": 1.72}}, "heights_Å": [4.4, 5.3, 5.3, 5.4, 5.5, 5.9], "spacing_Å": 4.2, "hidden_share": 0.89, "widest_opening_Å": 2.0, "charge_e": -1.84, "dipole_e_Å": 0.12, "work_function_eV": 3.72}, {"molecules": 7, "per_nm2": 4.5, "is": "one more than the full layer", "bonds_to_the_face": {"C–Ti": {"for_each_molecule": 1.0, "mean_Å": 2.4}, "C–Si": {"for_each_molecule": 2.0, "mean_Å": 2.04}, "O–Ti": {"for_each_molecule": 1.0, "mean_Å": 1.98}, "O–Si": {"for_each_molecule": 0.6, "mean_Å": 1.77}}, "heights_Å": [5.3, 5.4, 5.5, 5.5, 5.7, 5.9, 5.9], "spacing_Å": 3.9, "hidden_share": 0.95, "widest_opening_Å": 1.0, "charge_e": -1.87, "dipole_e_Å": 0.2, "work_function_eV": 3.65}]}, "full_layer": {"criterion": "By our own criterion the layer is full once further molecules would each gain over 1.4 eV less than the first, on average. That is, roughly and within bounds of our own, how much more weakly a molecule could bind and still be taken up and stay at 200 °C.", "molecules": 6, "per_nm2": 3.8, "count_by_each_method_among_the_listed_coverages": {"r²SCAN+rVV10": 6, "rev-vdW-DF2": 6, "optB88-vdW": 7, "RPBE": 5}}, "values": [{"quantity": "the energy of adding the first molecule", "eV": {"r²SCAN+rVV10": -2.01, "rev-vdW-DF2": -1.87, "optB88-vdW": -1.85, "RPBE": -0.49}, "agreement": "The slab's 3 methods with dispersion agree on the sign, and span 0.16 eV, or 8% of r²SCAN+rVV10's value. RPBE, without dispersion, has the same sign as r²SCAN+rVV10."}, {"quantity": "the mean energy of adding a molecule, up to the full layer", "eV": {"r²SCAN+rVV10": -1.68, "rev-vdW-DF2": -1.53, "optB88-vdW": -1.59, "RPBE": -0.01}, "agreement": "The slab's 3 methods with dispersion agree on the sign, and span 0.15 eV, or 9% of r²SCAN+rVV10's value."}], "notes": ["On a 3×3 mesh of k-points, r²SCAN+rVV10 moves the first molecule's energy by -0.03 eV (1%).", "On a 3×3 mesh of k-points, r²SCAN+rVV10 moves the full layer's mean energy by -0.01 eV (0%).", "In optB88-vdW the atoms' moments differ much from r²SCAN+rVV10's in the cell with 1 molecule.", "In rev-vdW-DF2 the atoms' moments differ much from r²SCAN+rVV10's in the cell with 1 molecule.", "In RPBE the atoms' moments differ much from r²SCAN+rVV10's in the cell with 1 molecule."], "structure": {"about": "The full layer as r²SCAN+rVV10 relaxed it, in Å, without the hydrogens on carbon. The vacuum lies along +z.", "cell_in_the_plane": [[12.55, 0.0], [-1.76, 12.49]], "molecules": ["C 10.95 15.28 16.22; C 11.01 14.53 14.90; C 10.86 13.03 15.03; C 10.85 12.23 13.72; O 10.70 10.87 14.09; H 0.20 5.99 13.67", "C 7.62 5.01 17.16; C 7.50 4.77 15.66; C 8.54 3.77 15.18; C 8.73 3.58 13.69; O 9.63 2.40 13.55; H 2.82 6.76 13.60", "C 4.88 0.03 17.11; C 5.26 0.88 15.91; C 4.12 1.00 14.91; C 4.45 1.87 13.70; O 4.76 3.18 14.18; H 4.91 7.30 13.50", "C 8.57 -2.99 17.19; C 8.81 -2.03 16.04; C 7.75 -2.17 14.96; C 7.99 -1.33 13.72; O 8.18 0.02 14.14; H 3.66 11.47 13.63", "C 2.51 8.35 17.58; C 1.74 8.46 16.27; C 2.66 8.84 15.12; C 2.06 8.88 13.73; O 1.24 10.15 13.63; H 7.35 8.34 13.65", "C 10.71 8.99 17.19; C 10.96 8.21 15.91; C 9.73 8.19 15.01; C 9.94 7.38 13.74; O 10.02 6.02 14.14; H 5.96 5.26 13.43"], "atoms_of_the_face_that_they_are_bonded_to": "Ti 0.51 2.46 12.35; Ti 2.23 11.67 12.46; Ti 9.37 5.42 12.49; Ti 5.87 8.54 12.41; Ti 4.88 3.98 12.49; Ti 8.57 0.92 12.53; Ti 1.40 7.14 12.48; Ti 10.27 10.18 12.40; Si 3.01 1.81 12.36; Si 4.74 11.08 12.46; Si -0.22 4.98 12.44; Si 8.41 7.94 12.49; Si 7.41 3.35 12.35; Si 11.17 0.17 12.36; Si 3.94 6.46 12.46; Si 0.27 9.57 12.34; Si 10.57 3.13 12.30; Si -0.29 12.44 12.40; Si 6.79 5.97 12.28; Si 3.35 9.10 12.32; Si 5.88 1.39 12.40; Si 11.32 7.73 12.43; Si 7.69 10.81 12.42"}, "run_times": ["search for a layer's packing with the learned potential PET-MAD and D3(BJ), 8 runs (109 to 200 atoms): 242 to 814 s each on 32 vCPUs (AMD EPYC).", "r²SCAN+rVV10 relaxation, with the learned potential PET-MAD choosing the steps, 3 runs (96 to 161 atoms): 45 to 332 s each on 16 vCPUs (AMD EPYC, Intel Xeon).", "r²SCAN+rVV10 single point, with a search for lower electronic states, 12 runs (96 to 187 atoms): 496 to 3,834 s each on 16 vCPUs (AMD EPYC, Intel Xeon).", "anneals by molecular dynamics, and relaxations with a learned potential, and not DFT, 7 runs (109 to 187 atoms): 117 to 257 s each on one shared H100.", "r²SCAN+rVV10 start of a relaxation, with the learned potential PET-MAD choosing the steps, 35 runs (109 to 187 atoms): 107 to 409 s each on 16 vCPUs (AMD EPYC, Intel Xeon).", "r²SCAN+rVV10 relaxation of a molecule in the DFT code, with the learned potential PET-MAD choosing the steps (13 atoms): 26 s on 8 vCPUs (AMD EPYC).", "r²SCAN+rVV10 single point of a molecule in the DFT code, with a search for lower electronic states (13 atoms): 25 s on 8 vCPUs (AMD EPYC).", "search for a layer's weakest molecule with the learned potential PET-MAD and D3(BJ) (174 atoms): 94 s on 16 vCPUs (AMD EPYC).", "rev-vdW-DF2 single point, with a search for lower electronic states, 9 runs (96 to 187 atoms): 301 to 949 s each on 16 vCPUs (AMD EPYC, Intel Xeon).", "optB88-vdW single point, with a search for lower electronic states, 9 runs (96 to 187 atoms): 253 to 793 s each on 16 vCPUs (AMD EPYC, Intel Xeon).", "RPBE single point, with a search for lower electronic states, 9 runs (96 to 187 atoms): 277 to 1,517 s each on 16 vCPUs (AMD EPYC, Intel Xeon).", "rev-vdW-DF2 single point of a molecule in the DFT code, with a search for lower electronic states (13 atoms): 36 s on 8 vCPUs (AMD EPYC).", "optB88-vdW single point of a molecule in the DFT code, with a search for lower electronic states (13 atoms): 39 s on 8 vCPUs (AMD EPYC).", "RPBE single point of a molecule in the DFT code, with a search for lower electronic states (13 atoms): 20 s on 8 vCPUs (AMD EPYC).", "r²SCAN+rVV10 single point, with a search for lower electronic states (109 atoms): 2,120 s on 32 vCPUs (Intel Xeon)."]}